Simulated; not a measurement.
{"formula": "NbNi4Ag", "space_group": "F-43m", "property": "orbital make-up of the electronic states", "method": {"name": "r²SCAN, with Löwdin's projections of the states", "program": "our DFT code", "known_error": "In our tests on 61 crystals, our DFT code and VASP agreed within 0.05 eV on a centre and 1 point on a share nine times in ten, but another choice of orbitals often changes a share by 10 to 60% of itself, and typically moves a centre by 0.1 eV, or by 0.3 for an early metal's d and 0.7 for a metal's p."}, "notes": ["Our DFT code projects the states on free atoms' orbitals, made orthogonal by Löwdin's method, and our own script averages over energy, so counts and shares are approximate.", "A shell's centre is the mean energy of the middle 80% of its filled states, over all its element's atoms, and its marks are the means around their 10% and 90% points. Its count includes its share of the bonds, so a formally empty shell has one too.", "Energies are from the Fermi level, and states are counted down to −12 eV, or −17 for Nb 4d. A shell may have gaps between its marks, so its centre is a mean and needn't be a level. Weight in a distant band can pull a mark far out, and the centre too.", "Densities of states are of both spins, and are converged to about 5%, except beside narrow peaks and in dips. Those at the Fermi level are averaged over about 0.1 eV, so beside a steep edge they take in its tail.", "The rest of the states lies in shells that aren't named, such as most elements' outer s, or in no orbital, as between the atoms. Most metals' empty p shells aren't projected on, so their neighbours' counts and shares take in part of that weight."], "values": {"filled_shells": {"Nb 4d": {"electrons_per_atom": 4.4, "centre_eV": -3.05, "lower_mark_eV": -5.9, "upper_mark_eV": -1.0}, "Ni 3d": {"electrons_per_atom": 8.8, "centre_eV": -2.22, "lower_mark_eV": -4.0, "upper_mark_eV": -0.8}, "Ag 4d": {"electrons_per_atom": 9.7, "centre_eV": -5.58, "lower_mark_eV": -6.3, "upper_mark_eV": -3.1}}, "states_at_the_fermi_level_per_eV_per_atom": 0.54, "mean_states_per_eV_per_atom_in_ranges_from_the_fermi_level": {"−1.5 to 0 eV": 1.5, "−0.3 to 0 eV": 0.6, "0 to 0.3 eV": 0.8, "0 to 1.5 eV": 0.86}, "shares_at_the_fermi_level_percent": {"Ni 3d": 73, "Nb 4d": 13, "Ag 4d": 1, "the rest": 12}, "states_at_the_fermi_level_per_eV_per_atom_of_its_element": {"Nb 4d": 0.43, "Ni 3d": 0.59, "Ag 4d": 0.032}}, "structure": {"cell": {"a": 6.681}, "sites": [["Nb", "4a", 0, 0, 0], ["Ni", "16e", 0.6249, 0.6249, 0.6249], ["Ag", "4c", 0.25, 0.25, 0.25]], "relaxed_in": "r²SCAN", "starting_structure": "a calculated one from the Alexandria database"}, "ground_state": {"method": "r²SCAN", "program": "our DFT code", "energy_above_hull_meV_per_atom": 70, "magnetic_order": "none"}, "notes_on_the_results": {"notes": ["Within 1.5 eV of the Fermi level the density of states, per eV and atom and averaged over about 0.1 eV, is highest (3.18) at −1.20 eV. It stays above half of that from −1.43 to −0.88 eV. Within 1.5 eV of the Fermi level it is lowest (0.41) at the upper end of that range."]}, "run_times": {"this_property": ["Our DFT code, r²SCAN single point with density of states (6 atoms, 9×9×9 k-mesh, 17×17×17 k-mesh for the density of states): 30 s on 4 vCPUs (AMD EPYC)."]}}